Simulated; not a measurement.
{"formula": "YNiAl2", "space_group": "Cmcm", "property": "relaxed structure and ground state", "method": {"name": "BLYP", "program": "dft", "in_general": "The crystal is relaxed with density functional theory in a plane-wave PAW code, using BLYP, a GGA functional, with spin. DFT starts from a learned potential's guess (PET-MAD or PET-OMat) where that lies near the starting structure, and from the starting structure too where the guess goes far. A few collinear magnetic orders are tried wherever a moment survives, and the relaxation keeps the starting symmetry unless such an order lowers it. All this is at 0 K, for perfectly ordered crystals, without zero-point energy, spin–orbit coupling, a Hubbard U or long-range dispersion forces."}, "structure": {"cell": {"a": 4.081, "b": 10.493, "c": 6.928}, "sites": [["Y", "4c", 0, 0.0586, 0.25], ["Ni", "4c", 0, 0.7837, 0.25], ["Al", "8f", 0, 0.339, 0.0551]], "relaxed_in": "BLYP", "starting_structure": "a calculated one from the Materials Project", "before_relaxation": {"space_group": "Cmcm", "cell": {"a": 4.018, "b": 10.292, "c": 6.85}, "sites": [["Y", "4c", 0, 0.0592, 0.25], ["Ni", "4c", 0, 0.7838, 0.25], ["Al", "8f", 0, 0.3381, 0.0557]]}}, "values": {"volume_Å3_per_atom": 18.54, "density_g_per_cm3": 4.51, "formation_energy_eV_per_atom": -0.703, "band_gap_eV": 0.0, "magnetic_order": "none"}, "notes_on_the_results": {"notes": ["Relaxed YNiAl₂: space group Cmcm, 8 atoms in the primitive cell, 18.54 Å³ per atom, 4.51 g/cm³", "Neighbours: Y has 3 Ni (1 at 2.88 and 2 at 3.12 Å), 10 Al (4 at 3.13, 2 at 3.24 and 4 at 3.36 Å) and 2 Y at 3.68 Å. Ni has 6 Al (2 at 2.48 and 4 at 2.51 Å) and 3 Y (1 at 2.88 and 2 at 3.12 Å). Al has 3 Ni (1 at 2.48 and 2 at 2.51 Å), 3 Al (1 at 2.70 and 2 at 2.87 Å) and 5 Y (2 at 3.13, 1 at 3.24 and 2 at 3.36 Å).", "Formation energy: −0.703 eV per atom, from hcp Y (space group P6_3/mmc), ferromagnetic fcc Ni (space group Fm-3m) and fcc Al (space group Fm-3m).", "Magnetism: no moments. No lower state came from starting with parallel or opposed spins.", "Band gap (BLYP): none, so it is a metal. The density of states at the Fermi level, averaged over about 0.1 eV, is 0.44 per eV per atom."]}, "run_times": {"this_calculation": ["BLYP single point, 11 runs: from 5 s (8 atoms, 300 k-points, light settings) to 14 s (16 atoms, 120 k-points, spin-polarised, light settings) on 4 vCPUs (AMD EPYC), summing to 92 s.", "BLYP single point, 2 runs (16 atoms, 150 k-points, spin-polarised, light settings): 31 to 45 s each on 16 vCPUs (Intel Xeon).", "BLYP relaxation (8 atoms, 300 k-points, 6 steps): 16 s on 4 vCPUs (AMD EPYC).", "BLYP single point with band energies (8 atoms, 288 k-points, bands at 244 k-points): 10 s on 4 vCPUs (AMD EPYC).", "Together these used 28 vCPU-minutes."]}}